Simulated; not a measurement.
{"formula": "Cr2NbV3(PO4)6", "space_group": "P1", "property": "orbital make-up of the electronic states", "method": {"name": "r²SCAN+U (U = 1 eV on Cr and 1 eV on V), with Löwdin's projections of the states", "program": "our DFT code", "known_error": "In our tests on eleven compounds of Cr to Ni, VASP's U, which acts on other orbitals than our DFT code's, gave the d states 1 to 9 points more of the valence edge, in one made the lowest empty state another band's, and moved the d states' centre up by up to 0.4 eV and the anion's p down by up to 0.6 in the five where those were compared, while another choice of orbitals often changes a share by 10 to 60% of itself."}, "notes": ["Our DFT code projects the states on free atoms' orbitals, made orthogonal by Löwdin's method, and our own script averages over energy, so counts and shares are approximate.", "A shell's centre is the mean energy of the middle 80% of its filled states, over all its element's atoms, and its marks are the means around their 10% and 90% points. Its count includes its share of the bonds, so a formally empty shell has one too.", "What a shell has below the lowest energy that is counted, as in the 2s bands of N, O and F, is left out, so its count can be short.", "Energies are from the valence-band top, and states are counted down to −12 eV. A shell may have gaps between its marks, so its centre is a mean and needn't be a level. Weight in a distant band can pull a mark far out, and the centre too.", "The U lowers the filled states of the shell that it acts on and raises the empty ones, so these figures depend on its size.", "The shares of the highest filled and the lowest empty state are means over any states that are degenerate with them. Those within 0.3 eV can differ, since a flatter band nearby can outweigh that state.", "The rest of the states lies in shells that aren't named, such as most elements' outer s, or in no orbital, as between the atoms. Most metals' empty p shells aren't projected on, so their neighbours' counts and shares take in part of that weight.", "The remaining notes are on the crystal's structure and ground state.", "In our tests on oxides, the gap in r²SCAN with a U missed measured ones by 0.5 eV on average, and was about as often too wide as too narrow.", "r²SCAN+U can choose the wrong magnetic order, or give one to a crystal that really has none.", "With a U, an order of the d orbitals can distort a crystal far more than it really does."], "caution": "The crystal's structure or ground state is in some doubt; see the notes after the results.", "structure": {"cell": {"a": 8.475, "b": 8.477, "c": 8.625, "alpha": 91.89, "beta": 117.88, "gamma": 119.31}, "sites": [["Cr", "1a", 0, 0, 0], ["Cr", "1a", 0.0117, 0.5063, 0.5114], ["Nb", "1a", 0.3009, 0.8607, 0.1553], ["V", "1a", 0.2927, 0.3594, 0.6501], ["V", "1a", 0.7274, 0.1488, 0.871], ["V", "1a", 0.7336, 0.6496, 0.3702], ["P", "1a", 0.2219, 0.964, 0.7596], ["P", "1a", 0.2283, 0.4483, 0.9746], ["P", "1a", 0.5038, 0.7491, 0.5513], ["P", "1a", 0.5309, 0.2648, 0.4825], ["P", "1a", 0.7964, 0.5485, 0.0442], ["P", "1a", 0.8139, 0.0488, 0.2625], ["O", "1a", 0.0413, 0.2532, 0.9497], ["O", "1a", 0.0522, 0.7669, 0.6012], ["O", "1a", 0.1822, 0.9443, 0.9233], ["O", "1a", 0.1927, 0.1178, 0.6994], ["O", "1a", 0.2002, 0.4452, 0.786], ["O", "1a", 0.205, 0.6138, 0.0215], ["O", "1a", 0.3159, 0.5901, 0.5594], ["O", "1a", 0.3664, 0.0971, 0.2892], ["O", "1a", 0.392, 0.3174, 0.501], ["O", "1a", 0.3924, 0.8116, 0.3872], ["O", "1a", 0.4397, 0.4929, 0.1327], ["O", "1a", 0.4456, 0.01, 0.8357], ["O", "1a", 0.5797, 0.9933, 0.189], ["O", "1a", 0.5905, 0.5138, 0.885], ["O", "1a", 0.6251, 0.688, 0.5131], ["O", "1a", 0.6388, 0.2021, 0.6346], ["O", "1a", 0.6697, 0.9145, 0.7368], ["O", "1a", 0.7068, 0.4227, 0.459], ["O", "1a", 0.8294, 0.571, 0.2362], ["O", "1a", 0.8347, 0.8951, 0.3305], ["O", "1a", 0.8394, 0.3999, 0.0146], ["O", "1a", 0.8449, 0.0601, 0.1002], ["O", "1a", 0.9701, 0.2442, 0.4197], ["O", "1a", 0.9872, 0.7545, 0.0717]], "relaxed_in": "r²SCAN+U (U = 1 eV on Cr and 1 eV on V)", "starting_structure": "a calculated one from the Materials Project"}, "values": {"filled_shells": {"Cr 3d": {"electrons_per_atom": 4.3, "centre_eV": -1.89, "lower_mark_eV": -5.7, "upper_mark_eV": -0.3}, "Nb 4d": {"electrons_per_atom": 2.5, "centre_eV": -7.16, "lower_mark_eV": -10.8, "upper_mark_eV": -3.8}, "V 3d": {"electrons_per_atom": 3.0, "centre_eV": -2.89, "lower_mark_eV": -7.8, "upper_mark_eV": -0.6}, "P 3p": {"electrons_per_atom": 1.0, "centre_eV": -7.45, "lower_mark_eV": -8.9, "upper_mark_eV": -4.5}, "O 2p": {"electrons_per_atom": 5.0, "centre_eV": -5.28, "lower_mark_eV": -8.8, "upper_mark_eV": -2.8}}, "shares_within_0.3_eV_of_the_valence_band_top_percent": {"Cr 3d": 77, "O 2p": 14, "V 3d": 1, "P 3p": 1, "the rest": 7}, "shares_within_0.3_eV_of_the_conduction_band_bottom_percent": {"Nb 4d": 39, "V 3d": 36, "O 2p": 16, "Cr 3d": 2, "P 3p": 2, "the rest": 5}, "shares_of_the_highest_filled_state_percent": {"Cr 3d": 76, "O 2p": 16, "P 3p": 1, "V 3d": 1, "the rest": 7}, "shares_of_the_lowest_empty_state_percent": {"Nb 4d": 48, "V 3d": 28, "O 2p": 15, "P 3p": 3, "Cr 3d": 1, "the rest": 5}, "other_spins_edge_below_the_valence_band_top_eV": 0.44, "other_spins_edge_above_the_conduction_band_bottom_eV": 0.0, "top_and_bottom_have_opposite_spins": true}, "ground_state": {"method": "r²SCAN+U", "program": "our DFT code", "energy_above_hull_meV_per_atom": 43, "magnetic_order": "ferrimagnetic", "kind_of_order_is_decided_in_this_method": false}, "notes_on_the_results": {"notes": ["The remaining notes are on the crystal's structure and ground state.", "The crystal's relaxation began in space group R3 with 36 atoms in the primitive cell, and didn't keep that symmetry.", "The magnetic order is undecided, since the lowest states are too close to rank with confidence.", "The electrons with a U may settle in several states, and this is the lowest that a search found in this cell."]}, "run_times": {"this_property": ["Our DFT code, r²SCAN+U single point with density of states (36 atoms, 100 k-points, 576-point k-mesh for the density of states, spin-polarised): 16 min on 16 vCPUs (AMD EPYC)."]}}